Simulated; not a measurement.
{"formula": "PON9", "space_group": "P2_1/c", "property": "band gap", "method": {"name": "HSE06, without phonons or spin–orbit coupling, but for the values that name the coupling", "program": "dft", "known_error": "In our tests on crystals of molecules or rare-gas atoms, HSE06's gap was 2 to 4.6 eV narrower than our G₀W₀'s and 3.8 narrower than one measured band gap, though 0.3 above one edge of absorption."}, "notes": ["HSE06's band edges were sought on its k-mesh, at points where the ground state's bands lie at or near their edges, and where its own levels pointed to a narrower gap. So a place that symmetry doesn't fix is usually taken from those bands, and is only rough.", "Coordinates of k are in the reciprocal axes of the conventional cell."], "values": {"band_gap_eV": 5.42, "gap_type": "indirect, but nearly direct", "valence_top_at": "zone-boundary point k = (0.5, 0, 0)", "conduction_bottom_at": "near k = (0, 0, 0.2)", "least_direct_gap_eV": 5.43, "least_direct_gap_at": "Γ", "band_gap_with_spin_orbit_eV": 5.42}, "structure": {"cell": {"a": 6.969, "b": 12.02, "c": 7.641, "beta": 111.58}, "sites": [["P", "4e", 0.156, 0.111, 0.1752], ["O", "4e", 0.0862, 0.1107, 0.9694], ["N", "4e", 0.0306, 0.6117, 0.235], ["N", "4e", 0.2125, 0.6116, 0.3408], ["N", "4e", 0.2223, 0.6451, 0.9312], ["N", "4e", 0.2564, 0.5695, 0.8611], ["N", "4e", 0.272, 0.1022, 0.6627], ["N", "4e", 0.2821, 0.1907, 0.7128], ["N", "4e", 0.3151, 0.0097, 0.2929], ["N", "4e", 0.3126, 0.216, 0.2841], ["N", "4e", 0.3835, 0.6123, 0.4232]], "relaxed_in": "r²SCAN+rVV10", "starting_structure": "a measured one from the Crystallography Open Database"}, "ground_state": {"method": "r²SCAN+rVV10", "program": "dft", "energy_above_hull_meV_per_atom": 627, "band_gap_eV": 4.37, "magnetic_order": "none"}, "notes_on_the_results": {"notes": ["Spin–orbit coupling doesn't change the gap in r²SCAN on this structure, and so is taken not to change HSE06's."]}, "run_times": {"this_property": ["HSE06 single point with band energies (44 atoms, 12 k-points, bands at 9 k-points): 57 s on 16 vCPUs (Intel Xeon).", "r²SCAN single point, 2 runs (44 atoms): 10 s (20 k-points) and 20 s (72 k-points) on 16 vCPUs.", "r²SCAN single point with band energies, 2 runs (44 atoms, 20 k-points): 24 s (bands at 30 k-points) and 40 s (bands at 68 k-points) on 16 vCPUs (Intel Xeon).", "r²SCAN+SOC single point with band energies (44 atoms, 20 k-points, with a search for the band edges over many further k-points): 38 s on 16 vCPUs (Intel Xeon).", "Together these used 50 vCPU-minutes.", "Of these, the runs added for a study of the band edges with spin–orbit coupling (methods run: r²SCAN, r²SCAN+SOC) used 35 vCPU-minutes.", "A calculation may also rest on runs that weren't added for it."]}}